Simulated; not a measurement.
{"formula": "CaSi23", "space_group": "Pm-3n", "property": "orbital make-up of the electronic states", "method": {"name": "r²SCAN, with Löwdin's projections of the states", "program": "our DFT code", "known_error": "In our tests on 61 crystals, our DFT code and VASP agreed within 0.05 eV on a centre and 1 point on a share nine times in ten, but another choice of orbitals often changes a share by 10 to 60% of itself, and typically moves a centre by 0.1 eV, or by 0.3 for an early metal's d and 0.7 for a metal's p."}, "notes": ["Our DFT code projects the states on free atoms' orbitals, made orthogonal by Löwdin's method, and our own script averages over energy, so counts and shares are approximate.", "A shell's centre is the mean energy of the middle 80% of its filled states, over all its element's atoms, and its marks are the means around their 10% and 90% points. Its count includes its share of the bonds, so a formally empty shell has one too.", "Energies are from the Fermi level, and states are counted down to −17 eV. A shell may have gaps between its marks, so its centre is a mean and needn't be a level. Weight in a distant band can pull a mark far out, and the centre too.", "Densities of states are of both spins, and are converged to about 5%, except beside narrow peaks and in dips. Those at the Fermi level are averaged over about 0.1 eV, so beside a steep edge they take in its tail.", "The rest of the states lies in shells that aren't named, such as most elements' outer s, or in no orbital, as between the atoms. Most metals' empty p shells aren't projected on, so their neighbours' counts and shares take in part of that weight.", "The empty d shell of Ca is projected on for the shares, and not for the counts.", "The d shell of Ca is wide enough to take in part of the neighbours' states, so its weight at the Fermi level can be too high."], "values": {"filled_shells": {"Si 3p": {"electrons_per_atom": 2.8, "centre_eV": -4.44, "lower_mark_eV": -9.4, "upper_mark_eV": -2.1}}, "states_at_the_fermi_level_per_eV_per_atom": 0.24, "mean_states_per_eV_per_atom_in_ranges_from_the_fermi_level": {"−1.5 to 0 eV": 0.056, "−0.3 to 0 eV": 0.27, "0 to 0.3 eV": 0.28, "0 to 1.5 eV": 0.43}, "shares_at_the_fermi_level_percent": {"Si 3p": 66, "Ca 3d": 7, "the rest": 27}, "states_at_the_fermi_level_per_eV_per_atom_of_its_element": {"Ca 3d": 0.38, "Si 3p": 0.17}}, "structure": {"cell": {"a": 10.188}, "sites": [["Ca", "2a", 0, 0, 0], ["Si", "6c", 0.25, 0, 0.5], ["Si", "16i", 0.1836, 0.1836, 0.1836], ["Si", "24k", 0, 0.3087, 0.1165]], "relaxed_in": "r²SCAN", "starting_structure": "a calculated one from the Alexandria database"}, "ground_state": {"method": "r²SCAN", "program": "our DFT code", "energy_above_hull_meV_per_atom": 115, "magnetic_order": "none"}, "notes_on_the_results": {"notes": ["Within 1.5 eV of the Fermi level the density of states, per eV and atom and averaged over about 0.1 eV, is highest (0.61) at the upper end of that range. Unaveraged, it is under 0.002, as in a gap or a very light band, from about −1.58 to −0.33 eV.", "The remaining notes are on the crystal's structure and ground state.", "The ground state's Fermi level lies about 0.3 eV above a gap of about 1.3 eV, with 4 electrons between them for every 48 atoms."]}, "run_times": {"this_property": ["Our DFT code, r²SCAN single point with density of states, 2 runs (48 atoms, 4×4×4 k-mesh, 7×7×7 k-mesh for the density of states): 45 to 66 s each on 16 vCPUs (Intel Xeon).", "Of these, the runs added for the analysis of the shells (methods run: r²SCAN) used 12 vCPU-minutes.", "Of these, the runs added for the analysis of the Fermi level (methods run: r²SCAN) used 18 vCPU-minutes.", "A calculation may also rest on runs that weren't added for it."]}}